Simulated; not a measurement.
{"series": "H beside an impurity on one O site of amorphous InGaZnO₄ (at O74) in a stack of amorphous Al₂O₃ on amorphous InGaZnO₄, by the impurity", "what_changes": "the impurity", "about": "These values are gathered from the members' own records, and the series may have further members that aren't given here. A pair of members is compared in the methods that have both. The methods disagree on it if two put it in opposite orders, each by more than any stated margin, and it's otherwise too close to tell if one is within that margin. Signs are counted likewise. A percentage is null where the mean size is within the margin. Agreement between methods doesn't show that they're right.", "quantities": [{"quantity": "the binding energy against the free atoms or radicals, in eV, with the Fermi level at mid-gap in amorphous InGaZnO₄", "methods_and_checks": ["Plane-wave PAW DFT, with waves that fade out about a cutoff of 510 eV and end at 561, the one k-point (¼, ¼, ¼) and 0.01 eV of Gaussian smearing. The meta-GGA r²SCAN and the screened hybrid HSE06 each relaxed all the atoms, at a fixed lattice. The learned potential PET-MAD proposed the forms. Each defect is in its lowest held charge, and a group such as OH is whole unless a note says otherwise. A layer's band edges are calculated apart, in the same functional on a k-mesh, and lined up by the potential at its inner atoms. They are the bulk material's, and lack a thin layer's confinement, though a monolayer's are those of the lone sheet. A crystal's have r²SCAN's shift from spin–orbit coupling, which nothing else has, and a glass's lie in the tails of its bands. Against 10 measured activation energies of H₂'s reaction with dangling bonds and of the H's loss, with zero-point terms, HSE06 was 0.35 eV off on average (16% of their size). That missed our marks, but beat predicting no change between like cases. The others' mean misses were: HISS 0.36 eV (17%), r²SCAN 0.39 eV (18%). At the Si and Ge of a channel, its barriers counted from H₂ in the gas were on average 0.33 eV too low (21%), and its energies to free an H atom 0.48 eV too high (18%). Some of the measured barriers count from H₂ dissolved in the oxide, which could move that first error by 0.1 eV (6%) either way. Those are all in Si, SiGe, SiC or SiO₂, and no other material's, passivant's or step's energy was checked. r²SCAN's anharmonic X–H stretches were on average 2.6% from 12 measured ones, some of them on free surfaces. That failed our check, as it did no better between like cases than predicting no change. Against 10 measured levels of dangling bonds at Si and SiC under SiO₂, HSE06 was 0.58 eV off on average (28% of the gap). That failed our check, as it did no better between like cases than predicting no change. On Si its +1/0 levels were on average 0.31 eV too low (28%), and its 0/−1 levels 0.13 eV too high (12%). On SiC those of a C adatom over a second-layer C, which may not be the measured centre, were 2.01 eV too high (62%). Against 46 measured levels of main-group defects in bulk crystals, placed in the middle of such stacks' channels, HSE06 gave a value for 43, and was 0.13 eV off on average (7% of the gap). That missed our marks, but beat predicting no change between like cases. Against 24 measured levels of transition metals placed likewise, HSE06 was 0.18 eV off on average (13% of the gap). That passed our check. Against 9 measured levels in insulators, which are less surely assigned, HSE06 gave a value for 7, and was 0.54 eV off on average (8% of the insulator's calculated gap), mostly too low. That missed our marks, but beat predicting no change between like cases. Against 36 measured valence offsets at insulators, HSE06 was 0.73 eV off on average (36% of their size), mostly too low. That missed our marks, but beat predicting no change between like cases. HSE06's isotropic hyperfine couplings were a median of 22% from 9 measured ones. That missed our marks, but beat predicting no change between like cases. For amorphous Al₂O₃ on amorphous InGaZnO₄, the HSE06 barrier for holes from amorphous InGaZnO₄ into amorphous Al₂O₃, as a mean over its interfaces, is 1.21 eV (127%) under one laboratory's measurement, and has the opposite sign, so which side's band edge is the higher is probably wrong here."], "members": [{"member": "C", "note": "At mid-gap HSE06 has the charge +6 when bare, and +7 with the passivant. In HSE06's charge +7 and +5 the passivant isn't bonded to C271, as it is in the rest. A level between the two sorts moves the passivant, which may have a barrier. Bare: In HSE06 these atoms have left their sites in the clean stack, by up to 4.0 Å: in charge +6, C271, In40, Zn44, O83 and O138; in charge +4, Zn44, O138 and O266. The energies and levels of such a charge include that rearrangement. Bare: In HSE06's charge +6 the stack has rebonded well beyond the defect, and an atom over 5 Å away has moved by over 1 Å. Its energy and levels include that rearrangement. With the passivant: In HSE06 these atoms have left their sites in the clean stack, by up to 4.2 Å: in charge +7, C271, In40, Zn44, O83 and O138; in charge +5, Zn44, O138 and O266; in charge +4 and +3, C271 and Ga8. The energies and levels of such a charge include that rearrangement. With the passivant: In HSE06's charge +7, +5 and +4 the stack has rebonded well beyond the defect, and an atom over 5 Å away has moved by over 1 Å. Its energy and levels include that rearrangement. With the passivant: In HSE06 the far atoms' potential fits the model of charge +7, +4 and +3 poorly, so its correction is less sure."}, {"member": "N", "note": "At mid-gap HSE06 has the charge +5 when bare, and +6 with the passivant. In HSE06's charge +6, +5, +4, +3 and +2 the passivant isn't bonded to N271, as it is in the rest. A level between the two sorts moves the passivant, which may have a barrier. Bare: In HSE06 these atoms have left their sites in the clean stack, by up to 3.0 Å: in charge +5 and +4, Zn60, O81 and O140; in charge +3, N271 and O81; in charge +2 and +1, O81. The energies and levels of such a charge include that rearrangement. Bare: In HSE06's charge +5 and +4 the stack has rebonded well beyond the defect, and an atom over 5 Å away has moved by over 1 Å. Its energy and levels include that rearrangement. With the passivant: In HSE06 these atoms have left their sites in the clean stack, by up to 3.1 Å: in charge +6, +5 and +4, Zn60, O81 and O140; in charge +3 and +2, O81. The energies and levels of such a charge include that rearrangement. With the passivant: In HSE06's charge +6, +5 and +4 the stack has rebonded well beyond the defect, and an atom over 5 Å away has moved by over 1 Å. Its energy and levels include that rearrangement. With the passivant: In HSE06 the far atoms' potential fits the model of charge +6 and +5 poorly, so its correction is less sure."}]}, {"quantity": "the energy that passivation takes up, in eV, with atoms exchanged with their elements and the Fermi level at mid-gap in amorphous InGaZnO₄", "methods_and_checks": ["Plane-wave PAW DFT, with waves that fade out about a cutoff of 510 eV and end at 561, the one k-point (¼, ¼, ¼) and 0.01 eV of Gaussian smearing. The meta-GGA r²SCAN and the screened hybrid HSE06 each relaxed all the atoms, at a fixed lattice. The learned potential PET-MAD proposed the forms. Each defect is in its lowest held charge, and a group such as OH is whole unless a note says otherwise. A layer's band edges are calculated apart, in the same functional on a k-mesh, and lined up by the potential at its inner atoms. They are the bulk material's, and lack a thin layer's confinement, though a monolayer's are those of the lone sheet. A crystal's have r²SCAN's shift from spin–orbit coupling, which nothing else has, and a glass's lie in the tails of its bands. Against 10 measured activation energies of H₂'s reaction with dangling bonds and of the H's loss, with zero-point terms, HSE06 was 0.35 eV off on average (16% of their size). That missed our marks, but beat predicting no change between like cases. The others' mean misses were: HISS 0.36 eV (17%), r²SCAN 0.39 eV (18%). At the Si and Ge of a channel, its barriers counted from H₂ in the gas were on average 0.33 eV too low (21%), and its energies to free an H atom 0.48 eV too high (18%). Some of the measured barriers count from H₂ dissolved in the oxide, which could move that first error by 0.1 eV (6%) either way. Those are all in Si, SiGe, SiC or SiO₂, and no other material's, passivant's or step's energy was checked. r²SCAN's anharmonic X–H stretches were on average 2.6% from 12 measured ones, some of them on free surfaces. That failed our check, as it did no better between like cases than predicting no change. Against 10 measured levels of dangling bonds at Si and SiC under SiO₂, HSE06 was 0.58 eV off on average (28% of the gap). That failed our check, as it did no better between like cases than predicting no change. On Si its +1/0 levels were on average 0.31 eV too low (28%), and its 0/−1 levels 0.13 eV too high (12%). On SiC those of a C adatom over a second-layer C, which may not be the measured centre, were 2.01 eV too high (62%). Against 46 measured levels of main-group defects in bulk crystals, placed in the middle of such stacks' channels, HSE06 gave a value for 43, and was 0.13 eV off on average (7% of the gap). That missed our marks, but beat predicting no change between like cases. Against 24 measured levels of transition metals placed likewise, HSE06 was 0.18 eV off on average (13% of the gap). That passed our check. Against 9 measured levels in insulators, which are less surely assigned, HSE06 gave a value for 7, and was 0.54 eV off on average (8% of the insulator's calculated gap), mostly too low. That missed our marks, but beat predicting no change between like cases. Against 36 measured valence offsets at insulators, HSE06 was 0.73 eV off on average (36% of their size), mostly too low. That missed our marks, but beat predicting no change between like cases. HSE06's isotropic hyperfine couplings were a median of 22% from 9 measured ones. That missed our marks, but beat predicting no change between like cases. For amorphous Al₂O₃ on amorphous InGaZnO₄, the HSE06 barrier for holes from amorphous InGaZnO₄ into amorphous Al₂O₃, as a mean over its interfaces, is 1.21 eV (127%) under one laboratory's measurement, and has the opposite sign, so which side's band edge is the higher is probably wrong here."], "members": [{"member": "C", "note": "At mid-gap HSE06 has the charge +6 when bare, and +7 with the passivant. In HSE06's charge +7 and +5 the passivant isn't bonded to C271, as it is in the rest. A level between the two sorts moves the passivant, which may have a barrier. Bare: In HSE06 these atoms have left their sites in the clean stack, by up to 4.0 Å: in charge +6, C271, In40, Zn44, O83 and O138; in charge +4, Zn44, O138 and O266. The energies and levels of such a charge include that rearrangement. Bare: In HSE06's charge +6 the stack has rebonded well beyond the defect, and an atom over 5 Å away has moved by over 1 Å. Its energy and levels include that rearrangement. With the passivant: In HSE06 these atoms have left their sites in the clean stack, by up to 4.2 Å: in charge +7, C271, In40, Zn44, O83 and O138; in charge +5, Zn44, O138 and O266; in charge +4 and +3, C271 and Ga8. The energies and levels of such a charge include that rearrangement. With the passivant: In HSE06's charge +7, +5 and +4 the stack has rebonded well beyond the defect, and an atom over 5 Å away has moved by over 1 Å. Its energy and levels include that rearrangement. With the passivant: In HSE06 the far atoms' potential fits the model of charge +7, +4 and +3 poorly, so its correction is less sure.", "r²SCAN": -0.8}, {"member": "N", "note": "At mid-gap HSE06 has the charge +5 when bare, and +6 with the passivant. In HSE06's charge +6, +5, +4, +3 and +2 the passivant isn't bonded to N271, as it is in the rest. A level between the two sorts moves the passivant, which may have a barrier. Bare: In HSE06 these atoms have left their sites in the clean stack, by up to 3.0 Å: in charge +5 and +4, Zn60, O81 and O140; in charge +3, N271 and O81; in charge +2 and +1, O81. The energies and levels of such a charge include that rearrangement. Bare: In HSE06's charge +5 and +4 the stack has rebonded well beyond the defect, and an atom over 5 Å away has moved by over 1 Å. Its energy and levels include that rearrangement. With the passivant: In HSE06 these atoms have left their sites in the clean stack, by up to 3.1 Å: in charge +6, +5 and +4, Zn60, O81 and O140; in charge +3 and +2, O81. The energies and levels of such a charge include that rearrangement. With the passivant: In HSE06's charge +6, +5 and +4 the stack has rebonded well beyond the defect, and an atom over 5 Å away has moved by over 1 Å. Its energy and levels include that rearrangement. With the passivant: In HSE06 the far atoms' potential fits the model of charge +6 and +5 poorly, so its correction is less sure."}]}, {"quantity": "the level +5/+4 with the passivant, in eV over the valence edge of amorphous InGaZnO₄", "methods_and_checks": ["Plane-wave PAW DFT, with waves that fade out about a cutoff of 510 eV and end at 561, the one k-point (¼, ¼, ¼) and 0.01 eV of Gaussian smearing. The meta-GGA r²SCAN and the screened hybrid HSE06 each relaxed all the atoms, at a fixed lattice. The learned potential PET-MAD proposed the forms. Each defect is in its lowest held charge, and a group such as OH is whole unless a note says otherwise. A layer's band edges are calculated apart, in the same functional on a k-mesh, and lined up by the potential at its inner atoms. They are the bulk material's, and lack a thin layer's confinement, though a monolayer's are those of the lone sheet. A crystal's have r²SCAN's shift from spin–orbit coupling, which nothing else has, and a glass's lie in the tails of its bands. Against 10 measured activation energies of H₂'s reaction with dangling bonds and of the H's loss, with zero-point terms, HSE06 was 0.35 eV off on average (16% of their size). That missed our marks, but beat predicting no change between like cases. The others' mean misses were: HISS 0.36 eV (17%), r²SCAN 0.39 eV (18%). At the Si and Ge of a channel, its barriers counted from H₂ in the gas were on average 0.33 eV too low (21%), and its energies to free an H atom 0.48 eV too high (18%). Some of the measured barriers count from H₂ dissolved in the oxide, which could move that first error by 0.1 eV (6%) either way. Those are all in Si, SiGe, SiC or SiO₂, and no other material's, passivant's or step's energy was checked. r²SCAN's anharmonic X–H stretches were on average 2.6% from 12 measured ones, some of them on free surfaces. That failed our check, as it did no better between like cases than predicting no change. Against 10 measured levels of dangling bonds at Si and SiC under SiO₂, HSE06 was 0.58 eV off on average (28% of the gap). That failed our check, as it did no better between like cases than predicting no change. On Si its +1/0 levels were on average 0.31 eV too low (28%), and its 0/−1 levels 0.13 eV too high (12%). On SiC those of a C adatom over a second-layer C, which may not be the measured centre, were 2.01 eV too high (62%). Against 46 measured levels of main-group defects in bulk crystals, placed in the middle of such stacks' channels, HSE06 gave a value for 43, and was 0.13 eV off on average (7% of the gap). That missed our marks, but beat predicting no change between like cases. Against 24 measured levels of transition metals placed likewise, HSE06 was 0.18 eV off on average (13% of the gap). That passed our check. Against 9 measured levels in insulators, which are less surely assigned, HSE06 gave a value for 7, and was 0.54 eV off on average (8% of the insulator's calculated gap), mostly too low. That missed our marks, but beat predicting no change between like cases. Against 36 measured valence offsets at insulators, HSE06 was 0.73 eV off on average (36% of their size), mostly too low. That missed our marks, but beat predicting no change between like cases. HSE06's isotropic hyperfine couplings were a median of 22% from 9 measured ones. That missed our marks, but beat predicting no change between like cases. For amorphous Al₂O₃ on amorphous InGaZnO₄, the HSE06 barrier for holes from amorphous InGaZnO₄ into amorphous Al₂O₃, as a mean over its interfaces, is 1.21 eV (127%) under one laboratory's measurement, and has the opposite sign, so which side's band edge is the higher is probably wrong here."], "members": [{"member": "C", "note": "In HSE06 these two charges are never the lowest together. In HSE06's charge +7 and +5 the passivant isn't bonded to C271, as it is in the rest. A level between the two sorts moves the passivant, which may have a barrier. Bare: In HSE06 these atoms have left their sites in the clean stack, by up to 4.0 Å: in charge +6, C271, In40, Zn44, O83 and O138; in charge +4, Zn44, O138 and O266. The energies and levels of such a charge include that rearrangement. Bare: In HSE06's charge +6 the stack has rebonded well beyond the defect, and an atom over 5 Å away has moved by over 1 Å. Its energy and levels include that rearrangement. With the passivant: In HSE06 these atoms have left their sites in the clean stack, by up to 4.2 Å: in charge +7, C271, In40, Zn44, O83 and O138; in charge +5, Zn44, O138 and O266; in charge +4 and +3, C271 and Ga8. The energies and levels of such a charge include that rearrangement. With the passivant: In HSE06's charge +7, +5 and +4 the stack has rebonded well beyond the defect, and an atom over 5 Å away has moved by over 1 Å. Its energy and levels include that rearrangement. With the passivant: In HSE06 the far atoms' potential fits the model of charge +7, +4 and +3 poorly, so its correction is less sure."}, {"member": "N", "note": "In HSE06 these two charges are never the lowest together. In HSE06's charge +6, +5, +4, +3 and +2 the passivant isn't bonded to N271, as it is in the rest. A level between the two sorts moves the passivant, which may have a barrier. Bare: In HSE06 these atoms have left their sites in the clean stack, by up to 3.0 Å: in charge +5 and +4, Zn60, O81 and O140; in charge +3, N271 and O81; in charge +2 and +1, O81. The energies and levels of such a charge include that rearrangement. Bare: In HSE06's charge +5 and +4 the stack has rebonded well beyond the defect, and an atom over 5 Å away has moved by over 1 Å. Its energy and levels include that rearrangement. With the passivant: In HSE06 these atoms have left their sites in the clean stack, by up to 3.1 Å: in charge +6, +5 and +4, Zn60, O81 and O140; in charge +3 and +2, O81. The energies and levels of such a charge include that rearrangement. With the passivant: In HSE06's charge +6, +5 and +4 the stack has rebonded well beyond the defect, and an atom over 5 Å away has moved by over 1 Å. Its energy and levels include that rearrangement. With the passivant: In HSE06 the far atoms' potential fits the model of charge +6 and +5 poorly, so its correction is less sure.", "HSE06": 2.11, "HISS": 2.79, "TASK": 1.29}]}, {"quantity": "the level +4/+3 with the passivant, in eV over the valence edge of amorphous InGaZnO₄", "methods_and_checks": ["Plane-wave PAW DFT, with waves that fade out about a cutoff of 510 eV and end at 561, the one k-point (¼, ¼, ¼) and 0.01 eV of Gaussian smearing. The meta-GGA r²SCAN and the screened hybrid HSE06 each relaxed all the atoms, at a fixed lattice. The learned potential PET-MAD proposed the forms. Each defect is in its lowest held charge, and a group such as OH is whole unless a note says otherwise. A layer's band edges are calculated apart, in the same functional on a k-mesh, and lined up by the potential at its inner atoms. They are the bulk material's, and lack a thin layer's confinement, though a monolayer's are those of the lone sheet. A crystal's have r²SCAN's shift from spin–orbit coupling, which nothing else has, and a glass's lie in the tails of its bands. Against 10 measured activation energies of H₂'s reaction with dangling bonds and of the H's loss, with zero-point terms, HSE06 was 0.35 eV off on average (16% of their size). That missed our marks, but beat predicting no change between like cases. The others' mean misses were: HISS 0.36 eV (17%), r²SCAN 0.39 eV (18%). At the Si and Ge of a channel, its barriers counted from H₂ in the gas were on average 0.33 eV too low (21%), and its energies to free an H atom 0.48 eV too high (18%). Some of the measured barriers count from H₂ dissolved in the oxide, which could move that first error by 0.1 eV (6%) either way. Those are all in Si, SiGe, SiC or SiO₂, and no other material's, passivant's or step's energy was checked. r²SCAN's anharmonic X–H stretches were on average 2.6% from 12 measured ones, some of them on free surfaces. That failed our check, as it did no better between like cases than predicting no change. Against 10 measured levels of dangling bonds at Si and SiC under SiO₂, HSE06 was 0.58 eV off on average (28% of the gap). That failed our check, as it did no better between like cases than predicting no change. On Si its +1/0 levels were on average 0.31 eV too low (28%), and its 0/−1 levels 0.13 eV too high (12%). On SiC those of a C adatom over a second-layer C, which may not be the measured centre, were 2.01 eV too high (62%). Against 46 measured levels of main-group defects in bulk crystals, placed in the middle of such stacks' channels, HSE06 gave a value for 43, and was 0.13 eV off on average (7% of the gap). That missed our marks, but beat predicting no change between like cases. Against 24 measured levels of transition metals placed likewise, HSE06 was 0.18 eV off on average (13% of the gap). That passed our check. Against 9 measured levels in insulators, which are less surely assigned, HSE06 gave a value for 7, and was 0.54 eV off on average (8% of the insulator's calculated gap), mostly too low. That missed our marks, but beat predicting no change between like cases. Against 36 measured valence offsets at insulators, HSE06 was 0.73 eV off on average (36% of their size), mostly too low. That missed our marks, but beat predicting no change between like cases. HSE06's isotropic hyperfine couplings were a median of 22% from 9 measured ones. That missed our marks, but beat predicting no change between like cases. For amorphous Al₂O₃ on amorphous InGaZnO₄, the HSE06 barrier for holes from amorphous InGaZnO₄ into amorphous Al₂O₃, as a mean over its interfaces, is 1.21 eV (127%) under one laboratory's measurement, and has the opposite sign, so which side's band edge is the higher is probably wrong here."], "members": [{"member": "C", "note": "In HSE06 these two charges are never the lowest together. In HSE06's charge +7 and +5 the passivant isn't bonded to C271, as it is in the rest. A level between the two sorts moves the passivant, which may have a barrier. Bare: In HSE06 these atoms have left their sites in the clean stack, by up to 4.0 Å: in charge +6, C271, In40, Zn44, O83 and O138; in charge +4, Zn44, O138 and O266. The energies and levels of such a charge include that rearrangement. Bare: In HSE06's charge +6 the stack has rebonded well beyond the defect, and an atom over 5 Å away has moved by over 1 Å. Its energy and levels include that rearrangement. With the passivant: In HSE06 these atoms have left their sites in the clean stack, by up to 4.2 Å: in charge +7, C271, In40, Zn44, O83 and O138; in charge +5, Zn44, O138 and O266; in charge +4 and +3, C271 and Ga8. The energies and levels of such a charge include that rearrangement. With the passivant: In HSE06's charge +7, +5 and +4 the stack has rebonded well beyond the defect, and an atom over 5 Å away has moved by over 1 Å. Its energy and levels include that rearrangement. With the passivant: In HSE06 the far atoms' potential fits the model of charge +7, +4 and +3 poorly, so its correction is less sure.", "HSE06": 1.3, "HISS": 1.87, "TASK": 0.5, "r²SCAN": 0.42}, {"member": "N", "note": "In HSE06 these two charges are never the lowest together. In HSE06's charge +6, +5, +4, +3 and +2 the passivant isn't bonded to N271, as it is in the rest. A level between the two sorts moves the passivant, which may have a barrier. Bare: In HSE06 these atoms have left their sites in the clean stack, by up to 3.0 Å: in charge +5 and +4, Zn60, O81 and O140; in charge +3, N271 and O81; in charge +2 and +1, O81. The energies and levels of such a charge include that rearrangement. Bare: In HSE06's charge +5 and +4 the stack has rebonded well beyond the defect, and an atom over 5 Å away has moved by over 1 Å. Its energy and levels include that rearrangement. With the passivant: In HSE06 these atoms have left their sites in the clean stack, by up to 3.1 Å: in charge +6, +5 and +4, Zn60, O81 and O140; in charge +3 and +2, O81. The energies and levels of such a charge include that rearrangement. With the passivant: In HSE06's charge +6, +5 and +4 the stack has rebonded well beyond the defect, and an atom over 5 Å away has moved by over 1 Å. Its energy and levels include that rearrangement. With the passivant: In HSE06 the far atoms' potential fits the model of charge +6 and +5 poorly, so its correction is less sure."}]}]}